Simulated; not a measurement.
{"formula": "CaY2MoO6", "space_group": "P1", "property": "band gap", "method": {"name": "HSE06, without phonons or spin–orbit coupling", "program": "dft", "known_error": "In our one test on a magnet of a 4d or 5d metal HSE06's gap was about 2 eV wider than the measured one, and in 44 magnetic insulators of 3d metals it missed by 0.7 eV on average."}, "notes": ["Whether the gap is direct is judged in the zone of the magnetic cell, which is twice as large as the crystal's primitive cell and folds its bands.", "An atomic sphere holds only a third to three quarters of a 4d or 5d ion's spin.", "The remaining notes are on the crystal's structure and ground state.", "The gap in r²SCAN+U may be too narrow, but a U on Mo or W can also open a gap in a crystal that is really a metal.", "r²SCAN+U can choose the wrong magnetic order, or give one to a crystal that really has none."], "caution": "Some of these results are doubtful; see the notes after them.", "structure": {"cell": {"a": 5.63, "b": 5.645, "c": 5.876, "alpha": 117.83, "beta": 90.37, "gamma": 119.49}, "sites": [["Ca", "1a", 0, 0, 0], ["Y", "1a", 0.2138, 0.4358, 0.6507], ["Y", "1a", 0.7241, 0.4449, 0.1681], ["Mo", "1a", 0.5152, 0.0247, 0.5377], ["O", "1a", 0.137, 0.5384, 0.331], ["O", "1a", 0.323, 0.2008, 0.8075], ["O", "1a", 0.4068, 0.1875, 0.3407], ["O", "1a", 0.5988, 0.9314, 0.8152], ["O", "1a", 0.7756, 0.9236, 0.3403], ["O", "1a", 0.8839, 0.4915, 0.8176]], "relaxed_in": "r²SCAN+U (U = 2.7 eV on Mo)", "starting_structure": "a calculated one from the Alexandria database"}, "values": {"band_gap_eV": 2.03, "gap_type": "direct", "least_direct_gap_eV": 2.03, "sizes_of_the_largest_moments_within_atomic_spheres_μB": {"Mo": 1.09}}, "ground_state": {"method": "r²SCAN+U", "program": "dft", "energy_above_hull_meV_per_atom": 73, "band_gap_eV": 1.81, "magnetic_order": "antiferromagnetic"}, "notes_on_the_results": {"notes": ["HSE06 can hold up moments and open a false gap in a compound of a 4d or 5d metal that is really a metal, as many ruthenates and molybdates are."]}, "run_times": {"this_property": ["HSE06 single point with band energies, 2 runs (20 atoms, 24 k-points, bands at 5 k-points, spin-polarised): 87 to 88 s each on 16 vCPUs (AMD EPYC).", "PBEsol+U single point, 2 runs (20 atoms, 12 k-points, spin-polarised): 12 to 13 s each on 4 vCPUs (AMD EPYC).", "PBEsol+U search for the lowest filling of the orbitals (20 atoms, 12 k-points, spin-polarised, light settings): 49 s on 4 vCPUs (AMD EPYC).", "Together these used 52 vCPU-minutes."]}}